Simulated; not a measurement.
{"material": "Pd on InGaAs₂(001)", "family": "semiconductors under one contact", "design": {"semiconductor": "InGaAs2", "face": "(001)", "contact": "Pd"}, "name": "Pd on InGaAs₂(001)", "semiconductor": "InGaAs2", "semiconductor_face": "(001)", "contact": "Pd", "contact_structure": "fcc", "contact_space_group": "Fm-3m", "spin": "none, so any magnetic order is left out", "terminating_element": null, "segregated_element": null, "method": "Periodic cells of alternating semiconductor and contact, each with two interfaces and its own orientation of the contact, which takes the strain. The learned potential PET-MAD chose each cell's endings and arrangement. Our DFT code then relaxed all but the semiconductor's middle in r²SCAN (PAW, 480 eV). A barrier joins r²SCAN's Fermi level to the bulk's HSE06 band edges through the electrostatic potential in that middle, with spin–orbit coupling in the valence edge. It and the interface energy are means of the cell's two interfaces. The interface energy is against the bulk semiconductor and the strained contact, whose strain energy is the learned potential's, at the chemical potentials given, which are in the middle of any range that is left free, and against the pure element for any added atoms. That with no reservoir has each cell at the potentials that favour it least, of those that the two crystals allow with the difference between the two mixed elements held as given. A relaxation has settled once its forces are under 0.12 eV/Å and the next step promises under 0.03 eV, or once they are under 0.35 eV/Å and two steps have gained under 0.03 eV.", "check_against_measurements": {"summary": "The calculated electron barriers were compared with 84 published values, for cleanly laid metals and a few silicides on 16 semiconductors, and their difference between two semiconductors under one contact was 0.42 eV off (root mean square), or 0.38 eV without two partly finished cases. Diamond, SiC, GaN and ZnO were then set aside, as their barriers had been 0.6 to 1.2 eV off in separate checks of changing the contact, and on the other eleven it was 0.30 eV off, against 0.58 eV for predicting none, with barriers that were 0.16 eV too low on average, and nearly 0.4 eV on ZnS, ZnTe and CdTe. The difference between two contacts on one III–V crystal was worse than predicting none, and so was that between two nitrides or other such compounds on Si or Ge. On Ge, counting a later comparison, six of the seven contacts that were calculated under 0.35 eV measure 0.49 to 0.60. The ordered alloys, InAs, GaSb, AlSb, AlP, BP, BAs, BeTe, CdSe, the polar faces of CdS, compound contacts on any of these but Si and Ge, hole barriers, interface energies and the effect of changing the face are unchecked.", "properties": {"electron barrier": {"bar": "missed, with an error in a change of 0.42 eV, against a bar of 0.40 and 1.50 for predicting no change, once two partly finished cases are counted", "least_change_taken_as_resolved": "0.45 eV"}}, "failed": {"a barrier's change between two contacts on one III–V crystal": "an error in a change of 0.22 eV, against a bar of 0.40 and 0.17 for predicting no change", "a barrier's change between two nitrides or other such compounds on Si or Ge": "an error in a change of 0.36 eV, against a bar of 0.40 and 0.26 for predicting no change"}}, "notes": ["arsenic's chemical potential is against its layers as r²SCAN relaxed them, which lie much further apart than in grey arsenic", "every interface is clean and at 0 K; the search lets the outer 3 to 4 Å of each crystal mix, which for a reactive metal can take up most or all of the contact, as that may be only 11 Å thick", "the search is short and can miss the lowest arrangement, and the barriers have no image lowering or band bending", "the k-mesh is shifted to leave out the zone's centre, so states at a band's very edge aren't sampled; a negative barrier means that the Fermi level lies in the band, and its size is rough", "VASP supplied the band edges' small steps from the k-mesh to the true extrema, and the spin–orbit shift", "the two mixed elements' chemical potentials differ as the energies of formation of InAs and GaAs do, or as nearly as the contact allows", "InGaAs₂ is an ordered crystal, which stands for the alloy with equal parts"], "caution": "Some of these results are doubtful; see the notes after them.", "electron_barrier_eV": -0.03, "hole_barrier_eV": 0.55, "hse06_band_gap_eV": 0.52, "interface_energy_J_per_m2": -0.88, "interface_energy_with_no_reservoir_J_per_m2": -0.81, "values_are": "means over the cells", "cells_without_a_result": 0, "barrier_standard_error_eV": 0.15, "barrier_standard_error_is": "from the difference between a cell's two interfaces", "chemical_potentials_against_the_elements_eV": {"In": -0.36, "Ga": -0.49, "As": -0.36, "Pd": 0.0}, "cells": [{"contact_face": "(100)", "contact_strains_percent": [-4.9, -4.9], "area_angstrom2": 69.0, "formula": "As37Ga22In16Pd66", "electron_barrier_eV": -0.04, "hole_barrier_eV": 0.56, "interface_energy_J_per_m2": -1.25, "rough_electron_barriers_at_the_semiconductors_upper_and_lower_faces_from_the_field_in_its_middle_eV": [-0.39, 0.31], "depth_of_the_deepest_atom_whose_bonding_differs_from_the_bulks_angstrom": 4.2, "k_mesh": [4, 4, 1], "largest_force_eV_per_angstrom": 0.058, "relaxation_settled": true, "thickest_mixed_layer_angstrom": 5.4, "contact_atoms": 66, "contact_atoms_over_3.6_angstrom_from_the_semiconductors": 19, "structure_from_the_learned_potential": {"lattice_angstrom": [[8.308, 0.0, 0.0], [0.0, 8.308, 0.0], [-0.693, 2.094, 39.803]], "species": ["Ga", "Pd", "Pd", "Pd", "Pd", "Pd", "Pd", "Pd", "Pd", "Pd", "As", "Ga", "Ga", "Ga", "Ga", "Ga", "Pd", "Pd", "Pd", "Pd", "Pd", "Pd", "Pd", "Pd", "As", "As", "As", "In", "In", "In", "In", "As", "As", "As", "As", "Ga", "Ga", "Ga", "Ga", "As", "As", "As", "As", "In", "In", "In", "In", "As", "As", "As", "As", "Ga", "Ga", "Ga", "Ga", "As", "As", "As", "As", "In", "In", "In", "In", "As", "As", "As", "As", "Ga", "Ga", "Ga", "Ga", "As", "As", "As", "As", "In", "In", "In", "In", "As", "As", "As", "As", "Pd", "Pd", "As", "Ga", "Ga", "Pd", "Pd", "Pd", "Pd", "Pd", "Pd", "Pd", "Ga", "Pd", "Pd", "Ga", "As", "As", "Pd", "Pd", "Pd", "Pd", "Pd", "Pd", "Pd", "Pd", "As", "As", "Pd", "Pd", "Pd", "Pd", "Pd", "Pd", "Pd", "Pd", "Pd", "Pd", "Pd", "Pd", "Pd", "Pd", "Pd", "Pd", "Pd", "Pd", "Pd", "Pd", "Pd", "Pd", "Pd", "Pd", "Pd", "Pd", "Pd", "Pd", "Pd", "Pd"], "cartesian_positions_angstrom": [[6.724, 6.791, -16.596], [1.721, 5.322, -16.359], [3.338, 0.159, -16.283], [0.078, 2.144, -16.266], [5.243, 3.387, -16.269], [2.631, 2.785, -16.215], [4.389, 5.961, -16.167], [0.646, 7.76, -16.077], [6.058, 0.774, -16.017], [7.414, 4.727, -15.426], [4.257, 1.737, -14.704], [2.677, 6.849, -14.585], [1.299, 3.934, -14.449], [1.393, 1.059, -14.39], [7.015, 2.502, -14.341], [4.986, 4.632, -14.112], [6.033, 6.945, -13.937], [0.489, 6.216, -13.572], [2.851, 2.687, -12.903], [5.683, 1.274, -12.677], [3.276, 5.531, -12.574], [6.828, 4.266, -12.436], [0.108, 1.87, -12.273], [2.063, 8.158, -12.178], [7.591, 7.832, -12.131], [4.475, 7.615, -11.947], [1.121, 4.318, -11.816], [6.213, 5.946, -10.362], [6.256, 2.62, -10.376], [2.114, 1.775, -10.279], [2.034, 6.42, -10.093], [4.212, 2.091, -8.731], [8.294, 2.109, -8.701], [4.19, 6.175, -8.622], [8.213, 6.256, -8.605], [-0.031, 0.049, -7.286], [8.33, 4.155, -7.286], [4.199, -0.008, -7.319], [4.137, 4.118, -7.267], [6.228, 8.317, -5.908], [6.236, 4.143, -5.923], [2.091, 0.011, -5.956], [2.076, 4.147, -5.908], [6.231, 6.231, -4.323], [6.231, 2.077, -4.323], [2.077, 6.231, -4.323], [2.077, 2.077, -4.323], [0.0, 6.231, -2.726], [8.308, 2.077, -2.726], [4.154, 6.231, -2.726], [4.154, 2.077, -2.726], [0.0, 0.0, -1.363], [8.308, 4.154, -1.363], [4.154, 0.0, -1.363], [4.154, 4.154, -1.363], [6.231, 8.308, 0.0], [6.231, 4.154, 0.0], [2.077, 0.0, 0.0], [2.077, 4.154, 0.0], [6.231, 6.231, 1.597], [6.231, 2.077, 1.597], [2.077, 6.231, 1.597], [2.077, 2.077, 1.597], [0.0, 6.231, 3.195], [8.308, 2.077, 3.195], [4.154, 6.231, 3.195], [4.154, 2.077, 3.195], [0.0, 0.0, 4.557], [8.308, 4.154, 4.557], [4.154, 0.0, 4.557], [4.154, 4.154, 4.557], [6.228, 8.182, 5.938], [6.221, 4.203, 5.957], [2.086, 0.071, 5.946], [2.084, 4.132, 5.931], [6.108, 2.021, 7.361], [2.192, 6.256, 7.433], [2.095, 2.112, 7.597], [6.234, 6.194, 7.697], [0.266, 6.295, 9.311], [4.347, 1.728, 9.412], [8.008, 2.161, 9.25], [4.002, 6.02, 9.436], [2.059, 2.294, 10.24], [6.28, 6.344, 10.421], [1.934, 4.764, 10.647], [7.053, 3.901, 10.752], [0.492, 8.368, 10.648], [3.634, 8.054, 10.746], [4.505, 3.793, 10.783], [6.289, 1.079, 10.839], [0.685, 3.489, 12.47], [2.536, 6.231, 12.57], [7.523, 7.811, 12.758], [1.737, 0.765, 12.585], [5.052, 7.377, 12.718], [4.354, 1.68, 12.728], [6.196, 4.885, 12.892], [6.888, 2.119, 13.132], [3.638, 4.016, 13.414], [0.237, 5.699, 13.523], [4.395, 5.999, 14.826], [5.916, 0.566, 14.888], [1.266, 7.599, 14.89], [2.516, 2.092, 14.871], [7.754, 3.708, 14.999], [1.939, 4.809, 15.067], [5.132, 3.207, 15.088], [7.006, 6.411, 15.196], [3.583, 8.223, 15.594], [0.182, 1.427, 15.625], [1.09, 3.143, 17.229], [6.854, 2.311, 17.247], [4.386, 1.525, 17.235], [1.897, 0.652, 17.325], [0.274, 5.61, 17.224], [6.054, 4.802, 17.179], [3.554, 4.003, 17.195], [7.706, 8.094, 17.244], [5.231, 7.296, 17.247], [2.731, 6.47, 17.195], [7.721, 3.987, 19.318], [5.224, 3.148, 19.331], [2.733, 2.332, 19.355], [0.227, 1.496, 19.37], [6.879, 6.461, 19.328], [4.391, 5.625, 19.313], [1.909, 4.81, 19.339], [6.047, 0.651, 19.345], [3.567, 8.121, 19.371], [1.067, 7.289, 19.342], [6.072, 4.789, 21.408], [3.57, 3.96, 21.453], [1.037, 3.17, 21.47], [6.873, 2.337, 21.456], [5.246, 7.238, 21.46], [2.748, 6.477, 21.448], [0.238, 5.675, 21.418], [4.391, 1.464, 21.444], [1.891, 0.676, 21.423], [7.697, 8.142, 21.433]]}, "structure_relaxed_in_r2scan": {"lattice_angstrom": [[8.308, 0.0, 0.0], [0.0, 8.308, 0.0], [-0.686, 2.049, 39.882]], "species": ["Ga", "Pd", "Pd", "Pd", "Pd", "Pd", "Pd", "Pd", "Pd", "Pd", "As", "Ga", "Ga", "Ga", "Ga", "Ga", "Pd", "Pd", "Pd", "Pd", "Pd", "Pd", "Pd", "Pd", "As", "As", "As", "In", "In", "In", "In", "As", "As", "As", "As", "Ga", "Ga", "Ga", "Ga", "As", "As", "As", "As", "In", "In", "In", "In", "As", "As", "As", "As", "Ga", "Ga", "Ga", "Ga", "As", "As", "As", "As", "In", "In", "In", "In", "As", "As", "As", "As", "Ga", "Ga", "Ga", "Ga", "As", "As", "As", "As", "In", "In", "In", "In", "As", "As", "As", "As", "Pd", "Pd", "As", "Ga", "Ga", "Pd", "Pd", "Pd", "Pd", "Pd", "Pd", "Pd", "Ga", "Pd", "Pd", "Ga", "As", "As", "Pd", "Pd", "Pd", "Pd", "Pd", "Pd", "Pd", "Pd", "As", "As", "Pd", "Pd", "Pd", "Pd", "Pd", "Pd", "Pd", "Pd", "Pd", "Pd", "Pd", "Pd", "Pd", "Pd", "Pd", "Pd", "Pd", "Pd", "Pd", "Pd", "Pd", "Pd", "Pd", "Pd", "Pd", "Pd", "Pd", "Pd", "Pd", "Pd"], "cartesian_positions_angstrom": [[6.7, 6.868, -16.666], [1.742, 5.325, -16.361], [3.314, 0.185, -16.276], [0.086, 2.136, -16.247], [5.206, 3.499, -16.224], [2.62, 2.805, -16.267], [4.388, 6.037, -16.165], [0.637, 7.736, -16.093], [6.012, 0.896, -16.172], [7.463, 4.76, -15.549], [4.25, 1.789, -14.741], [2.644, 6.845, -14.582], [1.321, 3.928, -14.438], [1.417, 1.037, -14.43], [6.967, 2.57, -14.382], [5.136, 4.851, -14.074], [6.195, 7.136, -14.132], [0.474, 6.154, -13.549], [2.863, 2.637, -12.867], [5.657, 1.299, -12.719], [3.218, 5.477, -12.588], [6.867, 4.177, -12.406], [0.134, 1.796, -12.355], [2.101, 8.116, -12.208], [7.557, 7.818, -12.134], [4.545, 7.536, -12.043], [1.149, 4.242, -11.764], [6.18, 5.902, -10.402], [6.231, 2.57, -10.369], [2.096, 1.694, -10.275], [2.047, 6.441, -10.09], [4.188, 2.089, -8.708], [8.284, 2.09, -8.693], [4.2, 6.167, -8.603], [8.195, 6.24, -8.622], [-0.037, 0.027, -7.296], [8.329, 4.148, -7.297], [4.191, -0.011, -7.317], [4.124, 4.119, -7.251], [6.226, 8.314, -5.9], [6.235, 4.141, -5.918], [2.081, 0.008, -5.948], [2.062, 4.147, -5.894], [6.231, 6.231, -4.323], [6.231, 2.077, -4.323], [2.077, 6.231, -4.323], [2.077, 2.077, -4.323], [0.0, 6.231, -2.726], [8.308, 2.077, -2.726], [4.154, 6.231, -2.726], [4.154, 2.077, -2.726], [0.0, 0.0, -1.363], [8.308, 4.154, -1.363], [4.154, 0.0, -1.363], [4.154, 4.154, -1.363], [6.231, 8.308, 0.0], [6.231, 4.154, 0.0], [2.077, 0.0, 0.0], [2.077, 4.154, 0.0], [6.231, 6.231, 1.597], [6.231, 2.077, 1.597], [2.077, 6.231, 1.597], [2.077, 2.077, 1.597], [0.0, 6.231, 3.195], [8.308, 2.077, 3.195], [4.154, 6.231, 3.195], [4.154, 2.077, 3.195], [0.0, 0.0, 4.557], [8.308, 4.154, 4.557], [4.154, 0.0, 4.557], [4.154, 4.154, 4.557], [6.228, 8.191, 5.915], [6.218, 4.186, 5.935], [2.081, 0.089, 5.943], [2.08, 4.14, 5.936], [6.106, 2.014, 7.373], [2.177, 6.272, 7.435], [2.129, 2.129, 7.638], [6.256, 6.187, 7.654], [0.345, 6.362, 9.396], [4.322, 1.691, 9.333], [8.018, 2.127, 9.202], [3.95, 6.073, 9.48], [2.064, 2.387, 10.298], [6.305, 6.142, 10.282], [2.014, 4.89, 10.707], [7.052, 3.762, 10.744], [0.521, 8.481, 10.681], [3.572, 8.123, 10.768], [4.53, 3.74, 10.756], [6.232, 1.068, 10.892], [0.648, 3.481, 12.477], [2.487, 6.416, 12.645], [7.509, 7.818, 12.761], [1.66, 0.863, 12.679], [5.047, 7.386, 12.668], [4.289, 1.719, 12.747], [6.236, 4.888, 12.844], [6.86, 2.104, 13.148], [3.715, 4.085, 13.368], [0.253, 5.707, 13.534], [4.423, 6.037, 14.798], [5.871, 0.537, 14.886], [1.238, 7.596, 14.969], [2.572, 2.073, 14.975], [7.763, 3.707, 15.002], [1.982, 4.778, 15.026], [5.151, 3.208, 15.07], [7.006, 6.388, 15.187], [3.571, 8.192, 15.642], [0.213, 1.462, 15.67], [1.108, 3.176, 17.26], [6.86, 2.318, 17.256], [4.402, 1.52, 17.258], [1.899, 0.645, 17.384], [0.265, 5.617, 17.233], [6.06, 4.797, 17.203], [3.583, 3.984, 17.194], [7.697, 8.092, 17.247], [5.237, 7.276, 17.261], [2.729, 6.428, 17.213], [7.73, 3.98, 19.348], [5.237, 3.153, 19.372], [2.739, 2.336, 19.389], [0.234, 1.488, 19.406], [6.88, 6.452, 19.372], [4.4, 5.62, 19.35], [1.918, 4.806, 19.381], [6.054, 0.642, 19.372], [3.567, 8.107, 19.402], [1.066, 7.272, 19.38], [6.088, 4.792, 21.495], [3.58, 3.966, 21.51], [1.044, 3.153, 21.518], [6.882, 2.331, 21.493], [5.246, 7.227, 21.523], [2.762, 6.476, 21.512], [0.253, 5.656, 21.484], [4.373, 1.454, 21.465], [1.883, 0.663, 21.492], [7.706, 8.125, 21.49]]}}, {"contact_face": "(100)", "contact_strains_percent": [0.2, 0.2], "area_angstrom2": 69.0, "formula": "As37Ga17In18Pd57", "electron_barrier_eV": -0.01, "hole_barrier_eV": 0.53, "interface_energy_J_per_m2": -0.59, "rough_electron_barriers_at_the_semiconductors_upper_and_lower_faces_from_the_field_in_its_middle_eV": [-0.23, 0.2], "depth_of_the_deepest_atom_whose_bonding_differs_from_the_bulks_angstrom": 4.2, "k_mesh": [4, 4, 1], "largest_force_eV_per_angstrom": 0.08, "relaxation_settled": true, "thickest_mixed_layer_angstrom": 4.5, "contact_atoms": 57, "contact_atoms_over_3.6_angstrom_from_the_semiconductors": 17, "structure_from_the_learned_potential": {"lattice_angstrom": [[8.308, 0.0, 0.0], [0.0, 8.308, 0.0], [-1.755, 3.498, 37.488]], "species": ["As", "Pd", "Pd", "Pd", "Pd", "Pd", "Pd", "Pd", "Pd", "As", "As", "As", "As", "Pd", "Pd", "Pd", "Pd", "Pd", "In", "Pd", "In", "In", "In", "In", "As", "As", "As", "As", "Ga", "Ga", "Ga", "Ga", "As", "As", "As", "As", "In", "In", "In", "In", "As", "As", "As", "As", "Ga", "Ga", "Ga", "Ga", "As", "As", "As", "As", "In", "In", "In", "In", "As", "As", "As", "As", "Ga", "Ga", "Ga", "Ga", "As", "As", "As", "As", "In", "In", "In", "In", "As", "As", "As", "As", "Ga", "Pd", "Ga", "Pd", "Pd", "Ga", "Ga", "Pd", "Pd", "Pd", "In", "Pd", "Ga", "As", "As", "As", "As", "Pd", "Pd", "Pd", "Pd", "Pd", "Pd", "Pd", "Pd", "Pd", "Pd", "Pd", "Pd", "Pd", "Pd", "Pd", "Pd", "Pd", "Pd", "Pd", "Pd", "Pd", "Pd", "Pd", "Pd", "Pd", "Pd", "Pd", "Pd", "Pd", "Pd", "Pd", "Pd", "Pd", "Pd", "Pd", "Pd"], "cartesian_positions_angstrom": [[4.143, 2.052, -15.295], [1.326, 7.6, -14.826], [6.928, 7.605, -14.82], [6.9, 4.818, -14.81], [1.309, 4.806, -14.802], [4.15, 7.715, -14.528], [4.134, 4.592, -14.522], [1.364, 2.06, -14.46], [6.695, 2.067, -14.421], [2.625, 6.19, -13.347], [5.693, 6.216, -13.259], [8.26, 0.486, -13.112], [8.196, 3.654, -13.112], [3.885, 1.909, -12.943], [8.284, 6.298, -12.504], [5.972, 0.17, -12.229], [2.157, 8.294, -12.161], [2.201, 4.074, -12.08], [4.989, 3.978, -11.668], [7.754, 4.105, -10.76], [2.223, 1.954, -10.396], [1.998, 6.254, -10.338], [6.295, 6.647, -10.272], [6.25, 1.713, -10.142], [0.121, 2.121, -8.73], [4.141, 6.237, -8.739], [0.003, 6.224, -8.625], [4.153, 2.056, -8.591], [-0.012, 0.041, -7.272], [8.307, 4.139, -7.262], [4.124, -0.023, -7.291], [4.173, 4.163, -7.316], [6.212, 8.304, -5.924], [6.231, 4.156, -5.923], [2.065, -0.004, -5.917], [2.096, 4.162, -5.928], [6.231, 6.231, -4.323], [6.231, 2.077, -4.323], [2.077, 6.231, -4.323], [2.077, 2.077, -4.323], [0.0, 6.231, -2.726], [8.308, 2.077, -2.726], [4.154, 6.231, -2.726], [4.154, 2.077, -2.726], [0.0, 0.0, -1.363], [8.308, 4.154, -1.363], [4.154, 0.0, -1.363], [4.154, 4.154, -1.363], [6.231, 8.308, 0.0], [6.231, 4.154, 0.0], [2.077, 0.0, 0.0], [2.077, 4.154, 0.0], [6.231, 6.231, 1.597], [6.231, 2.077, 1.597], [2.077, 6.231, 1.597], [2.077, 2.077, 1.597], [0.0, 6.231, 3.195], [8.308, 2.077, 3.195], [4.154, 6.231, 3.195], [4.154, 2.077, 3.195], [0.0, 0.0, 4.557], [8.308, 4.154, 4.557], [4.154, 0.0, 4.557], [4.154, 4.154, 4.557], [6.218, 8.308, 5.888], [6.224, 4.14, 5.876], [2.102, 0.015, 6.005], [2.088, 4.186, 5.978], [6.315, 6.217, 7.421], [6.082, 2.079, 7.445], [2.179, 2.132, 7.602], [2.165, 6.244, 7.639], [8.2, 1.992, 8.967], [4.395, 6.083, 9.267], [8.22, 6.228, 9.274], [4.242, 1.859, 9.342], [7.759, 4.035, 10.253], [2.195, 6.185, 10.513], [4.71, 4.01, 10.571], [2.248, 3.092, 10.676], [4.438, 8.022, 10.745], [6.961, 7.838, 10.783], [2.035, 0.408, 10.896], [8.23, 1.606, 11.414], [6.458, 4.078, 12.411], [0.789, 7.25, 12.63], [0.948, 4.471, 12.66], [3.636, 1.503, 12.7], [3.481, 7.106, 12.945], [6.183, 1.587, 13.093], [6.619, 6.65, 13.205], [3.882, 4.07, 13.236], [1.056, 1.348, 13.574], [5.126, 8.254, 14.628], [2.397, 5.603, 14.674], [7.837, 2.825, 14.729], [5.146, 5.525, 14.776], [7.957, 5.522, 14.831], [2.357, 2.881, 14.87], [7.817, -0.004, 14.862], [5.119, 2.774, 14.902], [2.41, 8.296, 14.938], [0.988, 6.918, 16.832], [0.982, 4.184, 16.833], [0.95, 1.425, 16.836], [6.496, 6.925, 16.825], [6.534, 4.158, 16.844], [6.506, 1.381, 16.831], [3.774, 6.93, 16.824], [3.744, 4.202, 16.841], [3.767, 1.386, 16.851], [7.904, 5.554, 18.778], [7.915, 2.785, 18.803], [7.912, 0.002, 18.799], [5.138, 5.546, 18.79], [5.129, 2.785, 18.788], [5.134, 0.002, 18.796], [2.363, 5.555, 18.797], [2.364, 2.779, 18.792], [2.357, 0.014, 18.775], [6.519, 4.213, 20.756], [6.521, 1.395, 20.683], [6.507, 6.891, 20.767], [3.772, 4.152, 20.767], [3.717, 1.388, 20.766], [3.769, 6.945, 20.752], [0.966, 4.16, 20.784], [1.021, 1.384, 20.777], [0.949, 6.931, 20.778]]}, "structure_relaxed_in_r2scan": {"lattice_angstrom": [[8.308, 0.0, 0.0], [0.0, 8.308, 0.0], [-1.741, 3.483, 37.541]], "species": ["As", "Pd", "Pd", "Pd", "Pd", "Pd", "Pd", "Pd", "Pd", "As", "As", "As", "As", "Pd", "Pd", "Pd", "Pd", "Pd", "In", "Pd", "In", "In", "In", "In", "As", "As", "As", "As", "Ga", "Ga", "Ga", "Ga", "As", "As", "As", "As", "In", "In", "In", "In", "As", "As", "As", "As", "Ga", "Ga", "Ga", "Ga", "As", "As", "As", "As", "In", "In", "In", "In", "As", "As", "As", "As", "Ga", "Ga", "Ga", "Ga", "As", "As", "As", "As", "In", "In", "In", "In", "As", "As", "As", "As", "Ga", "Pd", "Ga", "Pd", "Pd", "Ga", "Ga", "Pd", "Pd", "Pd", "In", "Pd", "Ga", "As", "As", "As", "As", "Pd", "Pd", "Pd", "Pd", "Pd", "Pd", "Pd", "Pd", "Pd", "Pd", "Pd", "Pd", "Pd", "Pd", "Pd", "Pd", "Pd", "Pd", "Pd", "Pd", "Pd", "Pd", "Pd", "Pd", "Pd", "Pd", "Pd", "Pd", "Pd", "Pd", "Pd", "Pd", "Pd", "Pd", "Pd", "Pd"], "cartesian_positions_angstrom": [[4.13, 2.056, -15.301], [1.313, 7.611, -14.85], [6.93, 7.618, -14.838], [6.895, 4.822, -14.849], [1.302, 4.819, -14.846], [4.137, 7.726, -14.56], [4.123, 4.542, -14.519], [1.368, 2.062, -14.47], [6.714, 2.07, -14.466], [2.618, 6.193, -13.364], [5.671, 6.209, -13.293], [8.26, 0.491, -13.088], [8.195, 3.658, -13.158], [3.896, 1.903, -12.934], [8.275, 6.303, -12.504], [5.974, 0.132, -12.224], [2.165, 8.275, -12.153], [2.199, 4.063, -12.099], [4.968, 3.996, -11.664], [7.702, 4.081, -10.796], [2.232, 1.975, -10.404], [1.998, 6.199, -10.356], [6.314, 6.588, -10.288], [6.246, 1.716, -10.167], [0.123, 2.117, -8.722], [4.144, 6.249, -8.739], [0.018, 6.218, -8.608], [4.158, 2.06, -8.58], [-0.004, 0.037, -7.289], [8.31, 4.134, -7.266], [4.134, -0.021, -7.281], [4.174, 4.178, -7.319], [6.222, 8.307, -5.92], [6.231, 4.155, -5.916], [2.067, -0.004, -5.91], [2.098, 4.162, -5.922], [6.231, 6.231, -4.323], [6.231, 2.077, -4.323], [2.077, 6.231, -4.323], [2.077, 2.077, -4.323], [0.0, 6.231, -2.726], [8.308, 2.077, -2.726], [4.154, 6.231, -2.726], [4.154, 2.077, -2.726], [0.0, 0.0, -1.363], [8.308, 4.154, -1.363], [4.154, 0.0, -1.363], [4.154, 4.154, -1.363], [6.231, 8.308, 0.0], [6.231, 4.154, 0.0], [2.077, 0.0, 0.0], [2.077, 4.154, 0.0], [6.231, 6.231, 1.597], [6.231, 2.077, 1.597], [2.077, 6.231, 1.597], [2.077, 2.077, 1.597], [0.0, 6.231, 3.195], [8.308, 2.077, 3.195], [4.154, 6.231, 3.195], [4.154, 2.077, 3.195], [0.0, 0.0, 4.557], [8.308, 4.154, 4.557], [4.154, 0.0, 4.557], [4.154, 4.154, 4.557], [6.216, 8.322, 5.882], [6.221, 4.131, 5.879], [2.099, 0.005, 6.002], [2.085, 4.195, 5.968], [6.321, 6.223, 7.404], [6.062, 2.078, 7.476], [2.189, 2.135, 7.593], [2.201, 6.234, 7.666], [8.217, 2.016, 8.956], [4.433, 6.106, 9.257], [8.208, 6.259, 9.266], [4.209, 1.881, 9.363], [7.76, 4.065, 10.252], [2.2, 6.197, 10.496], [4.658, 4.054, 10.597], [2.216, 3.109, 10.584], [4.432, 8.054, 10.741], [6.948, 7.828, 10.797], [2.02, 0.417, 10.884], [8.218, 1.607, 11.403], [6.427, 4.099, 12.396], [0.813, 7.253, 12.638], [0.948, 4.461, 12.639], [3.584, 1.537, 12.697], [3.481, 7.137, 12.938], [6.128, 1.658, 13.016], [6.649, 6.656, 13.192], [3.874, 4.087, 13.261], [1.04, 1.326, 13.586], [5.17, 8.257, 14.526], [2.39, 5.626, 14.648], [7.814, 2.8, 14.721], [5.171, 5.51, 14.791], [7.968, 5.498, 14.837], [2.335, 2.873, 14.886], [7.873, -0.036, 14.932], [5.099, 2.746, 14.932], [2.447, 8.309, 14.946], [1.016, 6.9, 16.837], [0.978, 4.175, 16.848], [0.953, 1.419, 16.846], [6.5, 6.915, 16.827], [6.538, 4.141, 16.846], [6.507, 1.365, 16.84], [3.791, 6.929, 16.821], [3.743, 4.204, 16.83], [3.774, 1.38, 16.862], [7.905, 5.547, 18.785], [7.918, 2.777, 18.832], [7.916, -0.009, 18.825], [5.15, 5.54, 18.804], [5.131, 2.782, 18.81], [5.146, -0.007, 18.82], [2.375, 5.545, 18.811], [2.371, 2.775, 18.804], [2.369, 0.011, 18.773], [6.527, 4.206, 20.783], [6.526, 1.394, 20.731], [6.521, 6.87, 20.802], [3.778, 4.151, 20.792], [3.719, 1.384, 20.794], [3.767, 6.937, 20.764], [0.972, 4.161, 20.809], [1.039, 1.38, 20.801], [0.968, 6.929, 20.784]]}}, {"contact_face": "(110)", "contact_strains_percent": [6.3, 0.2], "area_angstrom2": 69.0, "formula": "As35Ga17In20Pd58", "electron_barrier_eV": -0.05, "hole_barrier_eV": 0.57, "interface_energy_J_per_m2": -0.81, "rough_electron_barriers_at_the_semiconductors_upper_and_lower_faces_from_the_field_in_its_middle_eV": [-0.21, 0.1], "k_mesh": [4, 4, 1], "largest_force_eV_per_angstrom": 0.049, "relaxation_settled": true, "thickest_mixed_layer_angstrom": 4.8, "contact_atoms": 58, "contact_atoms_over_3.6_angstrom_from_the_semiconductors": 16, "structure_from_the_learned_potential": {"lattice_angstrom": [[8.308, 0.0, 0.0], [0.0, 8.308, 0.0], [1.972, -0.768, 38.116]], "species": ["Pd", "Pd", "Pd", "Pd", "Pd", "Pd", "Pd", "Ga", "Pd", "As", "Pd", "Pd", "As", "As", "Pd", "Pd", "Pd", "Pd", "Pd", "Pd", "Pd", "In", "Pd", "In", "In", "In", "As", "As", "As", "As", "Ga", "Ga", "Ga", "Ga", "As", "As", "As", "As", "In", "In", "In", "In", "As", "As", "As", "As", "Ga", "Ga", "Ga", "Ga", "As", "As", "As", "As", "In", "In", "In", "In", "As", "As", "As", "As", "Ga", "Ga", "Ga", "Ga", "As", "As", "As", "As", "In", "In", "In", "In", "As", "As", "As", "As", "Ga", "Pd", "Ga", "Pd", "Pd", "Pd", "Ga", "As", "As", "Pd", "As", "As", "Pd", "Pd", "In", "Pd", "Pd", "Pd", "In", "In", "In", "Ga", "Pd", "Pd", "Pd", "Pd", "Pd", "Pd", "Pd", "Pd", "Pd", "Pd", "Pd", "Pd", "Pd", "Pd", "Pd", "Pd", "Pd", "Pd", "Pd", "Pd", "Pd", "Pd", "Pd", "Pd", "Pd", "Pd", "Pd", "Pd", "Pd", "Pd"], "cartesian_positions_angstrom": [[3.053, 3.811, -15.359], [2.896, 6.532, -15.199], [7.106, 1.079, -15.095], [6.891, 6.63, -15.126], [2.76, 1.032, -15.275], [6.854, 3.822, -15.229], [0.866, 2.93, -14.097], [0.07, 5.249, -13.723], [0.738, -0.627, -13.833], [3.952, -0.343, -13.554], [5.015, 5.253, -13.631], [4.901, 2.071, -13.754], [8.009, 1.274, -12.813], [3.137, 3.709, -13.02], [6.227, -0.482, -12.66], [2.552, 6.078, -12.514], [2.342, 1.214, -12.484], [6.892, 3.474, -12.354], [8.182, 6.225, -11.438], [1.317, 3.758, -11.388], [4.004, -0.435, -10.862], [5.67, 5.514, -10.951], [4.255, 3.054, -11.012], [6.223, 1.297, -10.501], [2.164, 1.521, -9.89], [2.055, 5.974, -9.867], [7.962, 6.19, -8.794], [4.348, 6.311, -8.666], [8.181, 1.957, -8.754], [4.338, 2.194, -8.562], [-0.003, -0.092, -7.329], [8.244, 4.14, -7.402], [4.232, 0.051, -7.237], [4.156, 4.239, -7.196], [6.283, 8.304, -5.886], [6.252, 4.16, -5.9], [2.095, -0.011, -5.959], [2.014, 4.16, -5.964], [6.231, 6.231, -4.323], [6.231, 2.077, -4.323], [2.077, 6.231, -4.323], [2.077, 2.077, -4.323], [0.0, 6.231, -2.726], [8.308, 2.077, -2.726], [4.154, 6.231, -2.726], [4.154, 2.077, -2.726], [0.0, 0.0, -1.363], [8.308, 4.154, -1.363], [4.154, 0.0, -1.363], [4.154, 4.154, -1.363], [6.231, 8.308, 0.0], [6.231, 4.154, 0.0], [2.077, 0.0, 0.0], [2.077, 4.154, 0.0], [6.231, 6.231, 1.597], [6.231, 2.077, 1.597], [2.077, 6.231, 1.597], [2.077, 2.077, 1.597], [0.0, 6.231, 3.195], [8.308, 2.077, 3.195], [4.154, 6.231, 3.195], [4.154, 2.077, 3.195], [0.0, 0.0, 4.557], [8.308, 4.154, 4.557], [4.154, 0.0, 4.557], [4.154, 4.154, 4.557], [6.204, 8.267, 5.955], [6.212, 4.19, 5.939], [2.098, -0.066, 5.932], [2.099, 4.216, 5.92], [2.294, 2.08, 7.376], [6.272, 2.083, 7.474], [2.031, 6.222, 7.617], [6.091, 6.218, 7.604], [0.174, 2.023, 8.954], [8.202, 6.311, 9.154], [4.218, 2.015, 9.271], [4.049, 6.242, 9.368], [-0.08, 4.117, 10.209], [-0.121, 0.076, 10.514], [3.904, 4.058, 10.63], [6.411, 2.424, 10.807], [2.098, 1.881, 11.018], [4.472, 0.072, 10.744], [2.109, 7.547, 11.21], [6.476, 7.615, 12.1], [0.88, 4.611, 12.466], [4.539, 6.094, 12.225], [0.001, 1.812, 12.364], [5.715, 3.93, 12.599], [3.112, 3.752, 13.04], [2.049, 6.543, 13.498], [3.229, 0.871, 13.298], [7.236, 5.744, 13.588], [5.652, 8.354, 14.244], [0.669, 3.022, 14.464], [0.468, 8.426, 14.75], [4.953, 2.649, 14.915], [4.677, 5.934, 14.949], [0.695, 5.376, 15.42], [6.8, 4.316, 16.098], [2.85, 4.271, 16.032], [2.661, 1.513, 15.898], [2.584, 7.098, 16.165], [7.026, 1.568, 16.141], [7.007, 7.025, 16.249], [0.68, 8.557, 17.541], [4.822, 8.503, 17.275], [0.707, 3.035, 17.378], [4.816, 2.946, 17.52], [0.678, 5.788, 17.765], [4.804, 5.733, 17.591], [6.918, 1.614, 18.827], [2.745, 1.615, 18.714], [6.902, 4.371, 18.856], [2.751, 4.378, 18.919], [6.876, 7.168, 18.952], [2.788, 7.185, 18.878], [4.823, 3.023, 20.161], [0.682, 3.019, 20.139], [4.808, 5.776, 20.267], [0.71, 5.775, 20.36], [4.829, 8.57, 20.106], [0.679, 8.531, 20.25], [2.739, 4.386, 21.78], [6.94, 4.457, 21.53], [2.749, 7.176, 21.562], [6.904, 7.228, 21.674], [2.744, 1.649, 21.397], [6.952, 1.606, 21.504]]}, "structure_relaxed_in_r2scan": {"lattice_angstrom": [[8.308, 0.0, 0.0], [0.0, 8.308, 0.0], [1.972, -0.77, 38.146]], "species": ["Pd", "Pd", "Pd", "Pd", "Pd", "Pd", "Pd", "Ga", "Pd", "As", "Pd", "Pd", "As", "As", "Pd", "Pd", "Pd", "Pd", "Pd", "Pd", "Pd", "In", "Pd", "In", "In", "In", "As", "As", "As", "As", "Ga", "Ga", "Ga", "Ga", "As", "As", "As", "As", "In", "In", "In", "In", "As", "As", "As", "As", "Ga", "Ga", "Ga", "Ga", "As", "As", "As", "As", "In", "In", "In", "In", "As", "As", "As", "As", "Ga", "Ga", "Ga", "Ga", "As", "As", "As", "As", "In", "In", "In", "In", "As", "As", "As", "As", "Ga", "Pd", "Ga", "Pd", "Pd", "Pd", "Ga", "As", "As", "Pd", "As", "As", "Pd", "Pd", "In", "Pd", "Pd", "Pd", "In", "In", "In", "Ga", "Pd", "Pd", "Pd", "Pd", "Pd", "Pd", "Pd", "Pd", "Pd", "Pd", "Pd", "Pd", "Pd", "Pd", "Pd", "Pd", "Pd", "Pd", "Pd", "Pd", "Pd", "Pd", "Pd", "Pd", "Pd", "Pd", "Pd", "Pd", "Pd", "Pd"], "cartesian_positions_angstrom": [[3.042, 3.84, -15.359], [2.889, 6.564, -15.227], [7.123, 1.083, -15.139], [6.878, 6.644, -15.165], [2.758, 1.044, -15.279], [6.843, 3.835, -15.235], [0.864, 2.952, -14.1], [0.054, 5.279, -13.741], [0.72, -0.601, -13.851], [3.961, -0.352, -13.574], [5.003, 5.31, -13.644], [4.918, 2.064, -13.76], [7.957, 1.321, -12.839], [3.187, 3.716, -13.03], [6.24, -0.481, -12.686], [2.504, 6.079, -12.541], [2.322, 1.22, -12.508], [6.886, 3.535, -12.372], [8.174, 6.227, -11.421], [1.333, 3.774, -11.413], [3.998, -0.411, -10.932], [5.656, 5.547, -10.952], [4.267, 3.042, -11.003], [6.244, 1.309, -10.519], [2.16, 1.524, -9.905], [2.084, 5.997, -9.887], [7.971, 6.199, -8.802], [4.362, 6.256, -8.642], [8.177, 1.954, -8.734], [4.349, 2.156, -8.551], [-0.007, -0.095, -7.33], [8.243, 4.143, -7.422], [4.226, 0.017, -7.249], [4.151, 4.202, -7.195], [6.278, 8.304, -5.882], [6.256, 4.158, -5.9], [2.09, -0.015, -5.95], [2.006, 4.151, -5.955], [6.231, 6.231, -4.323], [6.231, 2.077, -4.323], [2.077, 6.231, -4.323], [2.077, 2.077, -4.323], [0.0, 6.231, -2.726], [8.308, 2.077, -2.726], [4.154, 6.231, -2.726], [4.154, 2.077, -2.726], [0.0, 0.0, -1.363], [8.308, 4.154, -1.363], [4.154, 0.0, -1.363], [4.154, 4.154, -1.363], [6.231, 8.308, 0.0], [6.231, 4.154, 0.0], [2.077, 0.0, 0.0], [2.077, 4.154, 0.0], [6.231, 6.231, 1.597], [6.231, 2.077, 1.597], [2.077, 6.231, 1.597], [2.077, 2.077, 1.597], [0.0, 6.231, 3.195], [8.308, 2.077, 3.195], [4.154, 6.231, 3.195], [4.154, 2.077, 3.195], [0.0, 0.0, 4.557], [8.308, 4.154, 4.557], [4.154, 0.0, 4.557], [4.154, 4.154, 4.557], [6.21, 8.276, 5.948], [6.215, 4.183, 5.945], [2.094, -0.049, 5.919], [2.094, 4.209, 5.906], [2.275, 2.091, 7.394], [6.284, 2.075, 7.51], [2.032, 6.224, 7.596], [6.102, 6.229, 7.612], [0.191, 2.046, 8.992], [8.225, 6.331, 9.151], [4.2, 2.033, 9.265], [4.052, 6.218, 9.315], [-0.097, 4.154, 10.228], [-0.117, 0.078, 10.547], [3.939, 4.071, 10.617], [6.4, 2.458, 10.766], [2.131, 1.834, 11.072], [4.492, 0.044, 10.683], [2.151, 7.554, 11.183], [6.428, 7.669, 12.101], [0.835, 4.589, 12.487], [4.525, 6.095, 12.231], [-0.002, 1.831, 12.387], [5.727, 3.93, 12.611], [3.103, 3.762, 13.011], [2.056, 6.554, 13.46], [3.205, 0.85, 13.359], [7.22, 5.831, 13.584], [5.631, 8.358, 14.284], [0.665, 2.984, 14.482], [0.47, 8.423, 14.795], [4.929, 2.666, 14.926], [4.684, 5.931, 14.969], [0.688, 5.378, 15.383], [6.814, 4.299, 16.088], [2.842, 4.266, 16.044], [2.674, 1.498, 15.945], [2.573, 7.085, 16.143], [7.002, 1.558, 16.173], [7.01, 7.0, 16.248], [0.672, 8.533, 17.556], [4.827, 8.477, 17.274], [0.711, 3.006, 17.386], [4.825, 2.918, 17.531], [0.701, 5.745, 17.738], [4.808, 5.715, 17.592], [6.925, 1.606, 18.856], [2.745, 1.59, 18.741], [6.905, 4.368, 18.856], [2.758, 4.351, 18.923], [6.875, 7.156, 18.94], [2.795, 7.169, 18.867], [4.829, 3.028, 20.182], [0.686, 3.023, 20.153], [4.794, 5.77, 20.265], [0.71, 5.79, 20.34], [4.82, 8.569, 20.124], [0.685, 8.535, 20.263], [2.714, 4.403, 21.809], [6.945, 4.467, 21.538], [2.76, 7.18, 21.569], [6.895, 7.234, 21.649], [2.757, 1.67, 21.424], [6.948, 1.616, 21.539]]}}], "notes_on_the_results": {"notes": ["at electron barriers under 0.17 eV the Fermi level is inside r²SCAN's own conduction band, whose electrons may hold the barrier up", "in all of its cells the two crystals have mixed, so the interface isn't abrupt: the barrier there is that of the mixed layer found, and not of the contact's own crystal and face, and the interface energy includes the heat of that reaction, as far as this thin cell and short search let it go", "the search could add or remove atoms at the chemical potentials given, as if from a reservoir, and the interface energy includes what that gained; had the two crystals been their only source, with pure elements left over or the alloy's proportions shifted, the same cells would give −0.81 J/m², or less if those elements reacted in turn", "along (001) this ordered alloy is a stack of pure planes, and the search tried only three of each face's four endings, so which parent compound's layer meets the contact, and a surplus of up to a plane, may come from that limit or from only a slight preference", "the calculated gap is 0.2 to 0.4 eV narrower than the measured one"]}, "run_times": ["structure search with the learned potential PET-MAD, 5 runs (127 to 141 atoms): 680 to 1,424 s each on 16 vCPUs (AMD EPYC).", "r²SCAN relaxation in our DFT code, 3 runs (129 to 141 atoms): 218 to 391 s each on 16 vCPUs (AMD EPYC).", "r²SCAN single point in our DFT code (141 atoms): 506 s on 60 vCPUs (AMD EPYC).", "r²SCAN single point in our DFT code, 2 runs (129 to 130 atoms): 410 to 469 s each on 16 vCPUs (AMD EPYC)."]}